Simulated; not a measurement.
{"material": "amorphous SiO₂/largely crystalline HfO₂ with an oxide layer of 50% Ac and 50% P", "family": "dipole layers between amorphous silica and largely crystalline hafnia", "design": {"dopant": "P", "codopant": "Ac", "share": 50}, "added_cations_1e14_per_cm2": {"Ac": 3.63, "P": 3.63}, "method": "Learned potentials made this structure. NEP89 quenched the two films, and PET-MAD relaxed them, and then, with every mass set to 25 u, melted the middle of the stack at 5000 K, held it at 3200 K for 4.5 ps, cooled it to 1400 K in 9 ps and then to 100 K, and relaxed it. r²SCAN at 500 eV (PAW, Γ point, dipole correction) then relaxed it for up to 12 steps, towards 0.12 eV/Å. Atoms tagged 0 stayed where the potentials put them, and those tagged 2 moved as one body. The undoped stacks' and crystalline oxides' values were calculated beforehand in the DFT code, with the same PAW files. A threshold shift is the vacuum step of a blank, which is the same stack with a layer of HfO₂, less this stack's. In trials with P alone, no chain of bonds joined the silica to the hafnia in 3 of 16 cells. The shift of such a cell is that of two separate faces with the oxide between them, and not of a bonded gate stack.", "check_against_measurements": "This method missed its check: for six elements, differences between mean shifts were 0.32 V off, where 0.25 was allowed and predicting no change gives 0.44. That supports a large change's direction, and not its size. The other quantities are unchecked. No measured shift was compared for Ac. No measured shift was compared for P.", "limits": "There is no silicon channel, gate metal or fixed charge, and the layer was put at the interface by hand. The potentials have no explicit long-range electrostatics. PET-MAD's energies favour large dipoles more than r²SCAN's do, so it probably exaggerates differences between layers. The slab's free faces can set its gap. The melt's height is fixed by an assumed volume for each oxide, which the added thickness mostly repeats.", "note": "This is one small glass. Its step scatters from glass to glass by 0.6 to 1.2 V, depending on the layer, so only the mean of many is a prediction. A state's shares are as the DFT code divides it among the atoms, and another division would give other shares.", "zero_of_the_shifts": "The blank only adds HfO₂ to HfO₂, which should shift nothing, yet its vacuum step lies 0.26 ± 0.05 V from that of the stack with no layer, for an unknown cause. So the zero of these shifts is unsure by about that much, and those from the blank were mostly more negative than the measured ones.", "threshold_shift_of_all_cells_V": {"mean": -0.328, "standard_error": 0.091, "cells": 127, "mean_from_the_stack_with_no_layer": -0.067}, "r2SCAN": {"vacuum_step_hafnia_less_silica_eV": -0.44, "slab_gap_eV": 4.06, "highest_filled_state_shares": {"O": 0.96, "Si": 0.0, "Hf": 0.04, "Ac": 0.0, "P": 0.0}, "lowest_empty_state_shares": {"O": 0.41, "Si": 0.0, "Hf": 0.59, "Ac": 0.0, "P": 0.0}, "threshold_shift_V": -0.476, "largest_force_left_eV_per_angstrom": 0.521, "dopants": {"Ac": {"effective_coordination_number": 6.67, "oxygen_bond_angstrom": 2.576, "share_of_its_oxygens_on_Si": 0.24, "share_of_its_oxygens_on_Hf": 0.69}, "P": {"effective_coordination_number": 3.94, "oxygen_bond_angstrom": 1.543, "share_of_its_oxygens_on_Si": 0.25, "share_of_its_oxygens_on_Hf": 0.56}}, "Si_O_Si_bridges": 44, "oxygens_on_one_Si": 8, "O_O_bonds": 0}, "structure_from_the_learned_potentials": {"cell_angstrom": [10.5, 10.5, 30.0], "elements": "O O O O O O O O O O Si O O Si O Si O Si Si Si O O Si O Si Si O O O O O O O O O Si Si Si Si O O O O Si Si Si Si O O O O O O Si O Si Si Si O Si Si O O O Si O O O O O O O O O Hf O O Hf O O O O Hf Hf O Hf Hf O O O O O O O Hf Hf Hf O O O Hf O O O O Hf O O O O O Hf Hf O O O O Hf O O O Hf Hf O O Hf Hf O O O Hf O Hf O O Hf Hf O Hf O Hf O O O Ac Ac Ac O P O P O Ac O O O O O O O O O O P O O O P", "tags": "111111010110011001101100110001111110100000001100101011010100010101000000212212122222111121121111122112211112221212222211212122112222211111212211111111111111111111111111", "positions_angstrom": [[1.844, 5.511, 12.001], [5.11, 6.421, 13.211], [10.333, 9.887, 11.019], [1.658, 0.549, 9.697], [9.879, 4.408, 10.966], [0.09, 3.168, 13.45], [4.453, 9.65, 6.769], [1.357, 8.05, 12.524], [8.537, 1.467, 6.32], [9.047, 6.839, 10.882], [3.082, 4.64, 11.406], [7.376, 3.233, 5.008], [0.946, 4.693, 7.009], [5.186, 4.823, 13.564], [5.685, 0.137, 10.615], [6.876, 3.673, 8.931], [5.668, 2.308, 6.532], [5.289, 0.177, 12.21], [1.592, 2.1, 10.234], [7.638, 4.477, 6.048], [7.522, 4.741, 9.963], [6.969, 2.124, 9.435], [7.037, 1.801, 5.793], [3.736, 7.984, 8.828], [9.936, 3.144, 12.005], [0.168, 10.325, 9.492], [4.227, 7.091, 6.421], [0.634, 2.072, 6.601], [2.06, 8.692, 6.903], [9.409, 8.682, 13.014], [3.926, 4.219, 12.732], [3.816, 5.562, 10.258], [6.435, 3.932, 12.825], [0.266, 2.03, 11.152], [10.098, 6.26, 13.248], [10.15, 5.696, 7.033], [8.977, 7.196, 12.475], [1.544, 3.213, 7.339], [5.978, 0.838, 9.18], [6.539, 0.26, 5.416], [0.088, 8.867, 8.735], [5.784, 6.479, 8.398], [7.687, 3.846, 7.546], [4.573, 2.698, 7.658], [5.917, 7.586, 12.395], [4.683, 6.835, 9.576], [0.469, 8.68, 7.153], [9.09, 5.178, 5.908], [5.529, 7.442, 10.822], [5.279, 3.87, 8.573], [5.672, 9.156, 12.771], [10.352, 9.984, 6.377], [2.628, 3.073, 11.076], [0.315, 9.351, 12.469], [9.738, 0.863, 8.508], [1.217, 6.52, 13.095], [5.798, 6.813, 6.791], [9.011, 5.437, 10.044], [4.536, 1.378, 8.614], [9.944, 0.983, 6.907], [3.575, 8.362, 7.239], [7.418, 7.115, 12.823], [6.461, 5.6, 5.962], [1.925, 4.021, 15.451], [6.073, 9.755, 6.632], [3.871, 0.683, 12.684], [9.519, 5.755, 8.526], [6.605, 8.215, 6.48], [3.15, 3.108, 6.998], [6.627, 10.364, 8.048], [1.504, 2.949, 8.926], [10.481, 7.232, 6.636], [4.551, 1.449, 23.175], [8.159, 4.865, 18.905], [1.049, 8.17, 24.565], [1.046, 9.424, 22.982], [1.097, 4.88, 19.305], [6.297, 5.586, 23.464], [0.499, 1.359, 15.939], [1.051, 6.699, 23.177], [6.297, 4.211, 24.935], [8.045, 9.426, 22.982], [9.798, 5.588, 23.465], [4.55, 2.919, 24.566], [8.65, 8.785, 17.272], [0.997, 10.204, 20.475], [1.36, 1.631, 17.832], [9.914, 5.46, 21.332], [8.048, 6.702, 23.174], [8.646, 4.322, 16.324], [2.006, 8.451, 20.06], [1.052, 4.173, 22.985], [1.189, 1.815, 19.86], [6.322, 0.285, 21.369], [0.915, 3.524, 20.86], [3.189, 5.385, 19.205], [9.164, 2.355, 16.016], [2.8, 1.771, 24.992], [2.798, 4.212, 24.943], [0.47, 5.951, 16.374], [8.103, 4.463, 20.81], [9.794, 1.772, 24.992], [2.8, 7.023, 24.992], [6.926, 7.462, 19.53], [9.802, 0.431, 21.386], [8.71, 8.343, 19.194], [5.894, 8.865, 17.811], [6.298, 9.463, 24.94], [8.049, 1.454, 23.166], [4.548, 6.701, 23.173], [2.732, 0.195, 21.37], [9.796, 0.336, 23.465], [5.007, 3.599, 21.007], [6.297, 7.02, 24.992], [9.798, 7.022, 24.991], [4.554, 9.425, 22.98], [4.546, 4.174, 22.984], [2.798, 0.337, 23.465], [6.263, 6.392, 17.292], [9.403, 2.913, 20.787], [1.047, 1.449, 23.182], [0.759, 6.94, 20.515], [4.55, 8.17, 24.564], [10.075, 6.878, 18.798], [2.799, 9.463, 24.934], [8.048, 2.92, 24.561], [7.315, 10.476, 17.226], [6.222, 5.177, 21.369], [8.048, 4.178, 22.979], [6.303, 1.769, 24.989], [8.047, 8.171, 24.566], [9.797, 4.214, 24.936], [6.301, 0.334, 23.464], [6.8, 2.784, 20.519], [0.652, 10.316, 18.332], [9.833, 4.982, 17.807], [8.02, 1.131, 20.784], [2.831, 5.72, 17.07], [1.048, 2.922, 24.569], [5.402, 0.884, 16.754], [2.799, 5.584, 23.469], [9.793, 9.464, 24.937], [7.994, 10.355, 19.204], [3.01, 3.606, 20.651], [0.052, 9.461, 15.909], [6.271, 3.964, 17.086], [4.431, 9.262, 20.537], [5.152, 4.427, 15.077], [5.893, 7.411, 18.32], [8.589, 0.296, 15.71], [3.956, 0.814, 17.289], [2.02, 6.389, 14.567], [2.211, 1.934, 14.005], [4.514, 7.099, 18.998], [2.898, 0.25, 16.307], [2.626, 6.09, 21.05], [4.874, 4.368, 19.142], [6.379, 1.333, 12.839], [10.44, 3.053, 17.681], [7.81, 1.942, 17.454], [7.672, 2.605, 14.539], [3.866, 0.127, 18.643], [10.016, 8.536, 20.707], [7.197, 2.603, 13.111], [3.373, 2.268, 17.529], [8.369, 2.59, 12.11], [0.815, 10.4, 13.567], [1.848, 5.456, 15.89]]}, "structure_after_r2SCAN": {"cell_angstrom": [10.5, 10.5, 30.0], "elements": "O O O O O O O O O O Si O O Si O Si O Si Si Si O O Si O Si Si O O O O O O O O O Si Si Si Si O O O O Si Si Si Si O O O O O O Si O Si Si Si O Si Si O O O Si O O O O O O O O O Hf O O Hf O O O O Hf Hf O Hf Hf O O O O O O O Hf Hf Hf O O O Hf O O O O Hf O O O O O Hf Hf O O O O Hf O O O Hf Hf O O Hf Hf O O O Hf O Hf O O Hf Hf O Hf O Hf O O O Ac Ac Ac O P O P O Ac O O O O O O O O O O P O O O P", "tags": "111111010110011001101100110001111110100000001100101011010100010101000000212212122222111121121111122112211112221212222211212122112222211111212211111111111111111111111111", "positions_angstrom": [[1.749, 5.544, 11.655], [5.075, 6.473, 13.111], [10.039, 10.068, 10.94], [1.586, 0.561, 9.765], [9.758, 4.415, 10.98], [-0.375, 3.19, 13.58], [4.453, 9.65, 6.769], [1.209, 8.142, 11.954], [8.537, 1.467, 6.32], [8.946, 6.9, 10.796], [3.057, 4.678, 11.246], [7.376, 3.233, 5.008], [0.946, 4.693, 7.009], [5.11, 4.879, 13.415], [5.776, 0.082, 10.574], [6.876, 3.673, 8.931], [5.668, 2.308, 6.532], [5.234, 0.174, 12.114], [1.596, 2.125, 10.26], [7.638, 4.477, 6.048], [7.473, 4.78, 9.933], [6.972, 2.124, 9.412], [7.037, 1.801, 5.793], [3.736, 7.984, 8.828], [9.764, 3.163, 12.023], [0.114, 10.338, 9.472], [4.227, 7.091, 6.421], [0.634, 2.072, 6.601], [2.06, 8.692, 6.903], [9.389, 8.733, 12.942], [3.801, 4.345, 12.632], [3.865, 5.584, 10.163], [6.286, 3.952, 12.587], [0.386, 2.187, 11.342], [10.13, 6.325, 13.033], [10.15, 5.696, 7.033], [8.943, 7.26, 12.396], [1.544, 3.213, 7.339], [5.978, 0.838, 9.18], [6.539, 0.26, 5.416], [0.088, 8.867, 8.735], [5.784, 6.479, 8.398], [7.687, 3.846, 7.546], [4.573, 2.698, 7.658], [5.905, 7.644, 12.367], [4.711, 6.873, 9.566], [0.469, 8.68, 7.153], [9.09, 5.178, 5.908], [5.563, 7.504, 10.779], [5.279, 3.87, 8.573], [5.62, 9.197, 12.753], [10.352, 9.984, 6.377], [2.741, 3.081, 10.949], [0.223, 9.442, 12.279], [9.738, 0.863, 8.508], [1.195, 6.676, 12.67], [5.798, 6.813, 6.791], [8.956, 5.47, 10.03], [4.536, 1.378, 8.614], [9.944, 0.983, 6.907], [3.575, 8.362, 7.239], [7.401, 7.171, 12.806], [6.461, 5.6, 5.962], [1.804, 4.442, 14.848], [6.073, 9.755, 6.632], [3.77, 0.69, 12.322], [9.519, 5.755, 8.526], [6.605, 8.215, 6.48], [3.15, 3.108, 6.998], [6.627, 10.364, 8.048], [1.504, 2.949, 8.926], [10.481, 7.232, 6.636], [4.401, 2.154, 22.465], [8.25, 5.671, 18.271], [0.898, 8.875, 23.855], [0.896, 10.129, 22.272], [1.035, 5.38, 18.735], [6.147, 6.29, 22.754], [0.685, 1.546, 15.589], [0.901, 7.403, 22.467], [6.147, 4.915, 24.225], [7.895, 10.131, 22.272], [9.648, 6.292, 22.754], [4.4, 3.623, 23.856], [8.475, 9.079, 16.77], [0.848, 10.684, 20.001], [1.445, 2.0, 17.424], [9.73, 6.152, 20.663], [7.898, 7.406, 22.464], [8.761, 4.623, 15.836], [1.97, 8.998, 19.566], [0.901, 4.877, 22.275], [1.075, 2.298, 19.376], [6.159, 1.175, 20.62], [0.839, 4.032, 20.27], [3.134, 5.852, 18.621], [9.394, 2.676, 15.511], [2.65, 2.476, 24.282], [2.648, 4.916, 24.233], [0.488, 6.465, 15.762], [7.99, 5.095, 20.134], [9.643, 2.477, 24.282], [2.65, 7.727, 24.282], [6.712, 7.894, 18.97], [9.592, 1.034, 20.686], [8.581, 8.614, 18.68], [5.686, 9.329, 17.256], [6.148, 10.167, 24.23], [7.899, 2.158, 22.456], [4.398, 7.405, 22.463], [2.645, 0.807, 20.711], [9.646, 1.041, 22.755], [4.932, 4.024, 20.402], [6.147, 7.724, 24.281], [9.648, 7.726, 24.28], [4.404, 10.13, 22.27], [4.395, 4.878, 22.274], [2.648, 1.041, 22.754], [6.079, 6.827, 16.712], [9.305, 3.556, 20.101], [0.897, 2.153, 22.472], [0.729, 7.476, 19.899], [4.4, 8.875, 23.854], [10.229, 7.482, 18.096], [2.648, 10.168, 24.223], [7.898, 3.625, 23.851], [7.36, 10.867, 16.756], [6.066, 5.703, 20.679], [7.898, 4.883, 22.269], [6.153, 2.474, 24.279], [7.897, 8.875, 23.856], [9.647, 4.918, 24.226], [6.15, 1.038, 22.754], [6.756, 3.48, 19.578], [0.583, 10.744, 17.904], [9.942, 5.447, 17.214], [7.93, 1.763, 19.826], [2.796, 6.092, 16.519], [0.898, 3.626, 23.859], [5.52, 1.421, 16.457], [2.649, 6.288, 22.759], [9.643, 10.168, 24.227], [7.844, 10.538, 18.743], [2.935, 4.058, 20.056], [0.09, 9.601, 15.686], [6.476, 4.278, 16.778], [4.348, 9.869, 19.82], [5.053, 4.423, 14.894], [5.722, 7.857, 17.724], [8.72, 0.692, 15.332], [3.983, 1.16, 16.495], [2.141, 6.776, 14.039], [2.332, 2.054, 13.754], [4.331, 7.568, 18.415], [3.458, 0.326, 15.338], [2.525, 6.547, 20.499], [4.722, 4.744, 18.513], [6.224, 1.366, 12.827], [10.63, 3.506, 17.104], [8.056, 2.213, 17.336], [7.488, 2.803, 14.422], [3.458, 0.716, 17.885], [9.909, 8.995, 20.158], [7.048, 2.652, 12.996], [3.229, 2.54, 16.395], [8.223, 2.533, 11.979], [0.853, 10.418, 13.351], [1.85, 5.85, 15.327]]}, "run_times": ["melt and quench of 2 cells with the learned potential PET-MAD, 64 runs (168 atoms): 2,144 to 7,727 s each on 4 vCPUs (AMD EPYC, Intel Xeon).", "r²SCAN relaxation, 127 runs (168 atoms): 392 to 2,006 s each on 16 vCPUs (AMD EPYC, Intel Xeon).", "HSE06 single point, 4 runs (168 atoms): 931 to 1,715 s each on 16 vCPUs (AMD EPYC, Intel Xeon)."]}